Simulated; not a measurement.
{"formula": "Sc8IrAu2", "space_group": "C2/m", "property": "magnetic moments under pressure", "method": {"name": "r²SCAN, from cells of slightly less and more volume with the shape and atoms relaxed, at 0 K", "program": "dft", "known_error": "In our tests of r²SCAN on three strongly magnetic metals, the net moment's fall with pressure was within 12% of the measured one in two of them, but three times too small in YFe₂, and in 29 crystals whose d ln m/d ln V was 1 or more, another meta-GGA found no magnetic order in half, and typically differed by a factor of two in the rest."}, "notes": ["The values leave out spin–orbit coupling.", "The remaining notes are on the crystal's structure and ground state.", "r²SCAN can give a metal moments that are too large, or that the real one lacks, and can choose the wrong order."], "caution": "The crystal's structure or ground state is in some doubt; see the notes after the results.", "structure": {"cell": {"a": 16.013, "b": 4.795, "c": 6.412, "beta": 109.12}, "sites": [["Sc", "4i", 0.0938, 0, 0.4399], ["Sc", "4i", 0.162, 0, 0.9601], ["Sc", "4i", 0.3035, 0, 0.7067], ["Sc", "4i", 0.4744, 0, 0.2131], ["Ir", "2a", 0, 0, 0], ["Au", "4i", 0.3172, 0, 0.2985]], "relaxed_in": "r²SCAN", "starting_structure": "a guess, made by putting other elements into a known structure and scaling its cell"}, "values": {"log_moment_slope_with_log_volume": 0.24, "hydrostatic_bulk_modulus_GPa": 88.7}, "ground_state": {"method": "r²SCAN", "program": "dft", "energy_above_hull_meV_per_atom": 10, "magnetic_order": "ferromagnetic", "kind_of_order_is_decided_in_this_method": false}, "notes_on_the_results": {"notes": ["With 2% less and more volume (steps of 0.02 in ln V), and the shape and atoms relaxed, in the same magnetic order, the pressure changes by +1.85 and −1.70 GPa, which is a bulk modulus of 88.7 GPa. Each 1% of volume changes a by 0.37%, b by 0.32% and c by 0.28%, and the angles too.", "The integral of the spin density's size, which is 0.14 μB per atom, changes by −0.40% when squeezed and by +0.57% when stretched, so d ln m/d ln V is 0.24. The net moment changes by +0.006 and −0.004 μB per formula unit.", "The remaining notes are on the crystal's structure and ground state.", "The magnetic order is undecided, since the lowest states are too close to rank with confidence."]}, "run_times": {"this_property": ["r²SCAN relaxation in a fixed cell, 9 runs (11 atoms, 432 k-points, spin-polarised): from 71 s (2 steps) to 2.9 min (4 steps) on 16 vCPUs (Intel Xeon), summing to 17 min."]}}